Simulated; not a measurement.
{"material": "La on CdZnTe₂(001)", "family": "semiconductors under one contact", "design": {"semiconductor": "CdZnTe2", "face": "(001)", "contact": "La"}, "name": "La on CdZnTe₂(001)", "semiconductor": "CdZnTe2", "semiconductor_face": "(001)", "contact": "La", "contact_structure": "fcc", "contact_space_group": "Fm-3m", "spin": "none, so any magnetic order is left out", "terminating_element": null, "segregated_element": null, "method": "Periodic cells of alternating semiconductor and contact, each with two interfaces and its own orientation of the contact, which takes the strain. The learned potential PET-MAD chose each cell's endings and arrangement. Our DFT code then relaxed all but the semiconductor's middle in r²SCAN (with that build's own PAW datasets, at 480 eV). That build's own runs of the bulk crystals set its energies and levels against tables of the crystals' lattices, energies of formation and HSE06 band edges. Those tables and the comparison with measurements were made beforehand, with older builds of our DFT code. A barrier joins r²SCAN's Fermi level to the bulk's HSE06 band edges through the electrostatic potential in that middle, with spin–orbit coupling in the valence edge. It and the interface energy are means of the cell's two interfaces. The interface energy is against the bulk semiconductor and the strained contact, whose strain energy is the learned potential's, at the chemical potentials given, which are in the middle of any range that is left free, and against the pure element for any added atoms. That with no reservoir has each cell at the potentials that favour it least, of those that the two crystals allow with the difference between the two mixed elements held as given. A relaxation has settled once its forces are under 0.12 eV/Å and the next step promises under 0.03 eV, or once they are under 0.35 eV/Å and two steps have gained under 0.03 eV.", "check_against_measurements": {"summary": "The calculated electron barriers were compared with 84 published values, for cleanly laid metals and a few silicides on 16 semiconductors, and their difference between two semiconductors under one contact was 0.42 eV off (root mean square), or 0.38 eV without two partly finished cases. Diamond, SiC, GaN and ZnO were then set aside, as their barriers had been 0.6 to 1.2 eV off in separate checks of changing the contact, and on the other eleven it was 0.30 eV off, against 0.58 eV for predicting none, with barriers that were 0.16 eV too low on average, and nearly 0.4 eV on ZnS, ZnTe and CdTe. The difference between two contacts on one III–V crystal was worse than predicting none, and so was that between two nitrides or other such compounds on Si or Ge. On Ge, counting a later comparison, six of the seven contacts that were calculated under 0.35 eV measure 0.49 to 0.60. The ordered alloys, InAs, GaSb, AlSb, AlP, BP, BAs, BeTe, CdSe, the polar faces of CdS, compound contacts on any of these but Si and Ge, hole barriers, interface energies and the effect of changing the face are unchecked.", "properties": {"electron barrier": {"bar": "missed, with an error in a change of 0.42 eV, against a bar of 0.40 and 1.50 for predicting no change, once two partly finished cases are counted", "least_change_taken_as_resolved": "0.45 eV"}}, "failed": {"a barrier's change between two contacts on one III–V crystal": "an error in a change of 0.22 eV, against a bar of 0.40 and 0.17 for predicting no change", "a barrier's change between two nitrides or other such compounds on Si or Ge": "an error in a change of 0.36 eV, against a bar of 0.40 and 0.26 for predicting no change"}}, "notes": ["every interface is clean and at 0 K; the search lets the outer 3 to 4 Å of each crystal mix, which for a reactive metal can take up most or all of the contact, as that may be only 11 Å thick", "the search is short and can miss the lowest arrangement, and the barriers have no image lowering or band bending", "the k-mesh is shifted to leave out the zone's centre, so states at a band's very edge aren't sampled; a negative barrier means that the Fermi level lies in the band, and its size is rough", "VASP supplied the band edges' small steps from the k-mesh to the true extrema, and the spin–orbit shift", "the two mixed elements' chemical potentials differ as the energies of formation of CdTe and ZnTe do, or as nearly as the contact allows", "CdZnTe₂ is an ordered crystal, which stands for the alloy with equal parts", "a parent compound's calculated gap is 0.2 to 0.4 eV too narrow, so this crystal's is probably narrower than the real alloy's"], "caution": "Some of these results are doubtful; see the notes after them.", "electron_barrier_eV": -0.18, "hole_barrier_eV": 1.66, "hse06_band_gap_eV": 1.48, "interface_energy_J_per_m2": -2.92, "interface_energy_with_no_reservoir_J_per_m2": -2.47, "values_are": "means over the cells", "cells_without_a_result": 0, "barrier_standard_error_eV": 0.11, "barrier_standard_error_is": "from these cells' scatter", "chemical_potentials_against_the_elements_eV": {"Cd": -0.56, "Zn": -0.56, "Te": -0.56, "La": 0.0}, "cells": [{"contact_face": "(100)", "contact_strains_percent": [6.9, 6.9], "area_angstrom2": 79.8, "formula": "Cd15La28Te39Zn16", "electron_barrier_eV": -0.28, "hole_barrier_eV": 1.76, "interface_energy_J_per_m2": -2.94, "rough_electron_barriers_at_the_semiconductors_upper_and_lower_faces_from_the_field_in_its_middle_eV": [-0.38, -0.19], "depth_of_the_deepest_atom_whose_bonding_differs_from_the_bulks_angstrom": 3.5, "k_mesh": [4, 4, 1], "largest_force_eV_per_angstrom": 0.183, "relaxation_settled": true, "thickest_mixed_layer_angstrom": 6.3, "contact_atoms": 28, "contact_atoms_over_3.6_angstrom_from_the_semiconductors": 2, "structure_from_the_learned_potential": {"lattice_angstrom": [[8.936, -0.0, 0.0], [-0.0, 8.936, 0.0], [0.957, -2.148, 39.963]], "species": ["Te", "La", "La", "La", "La", "Te", "Cd", "Te", "La", "Te", "Te", "La", "Cd", "La", "Cd", "La", "La", "Te", "Te", "Te", "Te", "Zn", "Zn", "Zn", "Zn", "Te", "Te", "Te", "Te", "Cd", "Cd", "Cd", "Cd", "Te", "Te", "Te", "Te", "Zn", "Zn", "Zn", "Zn", "Te", "Te", "Te", "Te", "Cd", "Cd", "Cd", "Cd", "Te", "Te", "Te", "Te", "Zn", "Zn", "Zn", "Zn", "Te", "Te", "Te", "Te", "Cd", "Cd", "Cd", "Cd", "Te", "Te", "Te", "Te", "Zn", "Zn", "Zn", "La", "La", "La", "La", "Te", "Te", "Zn", "Te", "Te", "Te", "Te", "La", "La", "La", "La", "La", "La", "La", "La", "La", "La", "La", "La", "La", "La", "La"], "cartesian_positions_angstrom": [[8.185, 7.024, -16.347], [2.528, 8.658, -15.597], [1.328, 4.56, -16.258], [5.051, 5.859, -15.788], [6.212, 0.569, -15.627], [3.97, 2.728, -16.078], [0.109, 1.966, -14.81], [2.524, 5.962, -13.558], [8.637, 7.312, -12.904], [6.19, 5.388, -12.901], [6.867, 1.126, -12.536], [4.101, 2.957, -12.97], [0.32, 3.896, -12.749], [4.44, 8.007, -12.067], [1.551, 1.168, -12.228], [6.823, 4.298, -10.086], [2.121, 4.533, -10.128], [-0.061, 6.818, -9.517], [4.381, 2.22, -9.528], [9.039, 2.189, -9.273], [4.49, 6.619, -9.221], [0.002, -0.028, -7.801], [0.014, 4.449, -7.764], [4.463, 0.023, -7.823], [4.457, 4.318, -7.767], [6.702, 8.936, -6.376], [6.702, 4.468, -6.376], [2.234, -0.0, -6.376], [2.234, 4.468, -6.376], [6.702, 6.702, -4.653], [6.702, 2.234, -4.653], [2.234, 6.702, -4.653], [2.234, 2.234, -4.653], [8.936, 6.702, -2.929], [-0.0, 2.234, -2.929], [4.468, 6.702, -2.929], [4.468, 2.234, -2.929], [0.0, 0.0, -1.464], [-0.0, 4.468, -1.464], [4.468, -0.0, -1.464], [4.468, 4.468, -1.464], [6.702, 8.936, -0.0], [6.702, 4.468, -0.0], [2.234, -0.0, -0.0], [2.234, 4.468, -0.0], [6.702, 6.702, 1.724], [6.702, 2.234, 1.724], [2.234, 6.702, 1.724], [2.234, 2.234, 1.724], [8.936, 6.702, 3.447], [-0.0, 2.234, 3.447], [4.468, 6.702, 3.447], [4.468, 2.234, 3.447], [0.0, 0.0, 4.912], [-0.0, 4.468, 4.912], [4.468, -0.0, 4.912], [4.468, 4.468, 4.912], [6.702, 8.936, 6.376], [6.702, 4.468, 6.376], [2.234, -0.0, 6.376], [2.234, 4.468, 6.376], [6.743, 6.675, 8.066], [6.674, 2.25, 8.019], [2.236, 6.712, 8.07], [2.218, 2.222, 8.051], [4.475, 6.575, 9.904], [4.456, 2.366, 9.87], [0.033, 6.615, 9.95], [-0.033, 2.36, 9.864], [5.442, 8.948, 10.622], [7.929, 8.948, 10.639], [4.523, 4.377, 13.389], [6.679, 6.712, 12.509], [2.348, 6.562, 12.485], [6.662, 2.279, 12.493], [2.168, 2.152, 12.246], [4.382, 8.976, 13.288], [8.947, 8.907, 13.563], [2.411, 3.83, 14.631], [-0.056, 4.511, 13.493], [5.979, 2.856, 15.717], [3.742, 6.054, 15.705], [2.222, 0.202, 17.152], [0.527, 6.633, 15.975], [5.439, 8.774, 16.354], [9.038, 2.249, 16.015], [6.561, 5.533, 17.542], [3.31, 3.328, 17.488], [8.348, 8.413, 19.082], [3.298, 6.74, 19.046], [0.581, 4.621, 20.093], [6.663, 2.781, 19.117], [1.754, 1.636, 19.98], [4.823, 0.203, 20.737], [1.316, 7.775, 22.019], [6.8, 6.025, 21.356], [4.086, 4.508, 21.013], [7.913, 1.509, 22.195]]}, "structure_relaxed_in_r2scan": {"lattice_angstrom": [[8.936, 0.0, 0.0], [0.0, 8.936, 0.0], [1.009, -1.883, 40.072]], "species": ["Te", "La", "La", "La", "La", "Te", "Cd", "Te", "La", "Te", "Te", "La", "Cd", "La", "Cd", "La", "La", "Te", "Te", "Te", "Te", "Zn", "Zn", "Zn", "Zn", "Te", "Te", "Te", "Te", "Cd", "Cd", "Cd", "Cd", "Te", "Te", "Te", "Te", "Zn", "Zn", "Zn", "Zn", "Te", "Te", "Te", "Te", "Cd", "Cd", "Cd", "Cd", "Te", "Te", "Te", "Te", "Zn", "Zn", "Zn", "Zn", "Te", "Te", "Te", "Te", "Cd", "Cd", "Cd", "Cd", "Te", "Te", "Te", "Te", "Zn", "Zn", "Zn", "La", "La", "La", "La", "Te", "Te", "Zn", "Te", "Te", "Te", "Te", "La", "La", "La", "La", "La", "La", "La", "La", "La", "La", "La", "La", "La", "La", "La"], "cartesian_positions_angstrom": [[7.968, 6.821, -16.569], [2.611, 8.573, -15.622], [1.228, 4.449, -16.288], [4.958, 5.769, -15.871], [6.167, 0.505, -15.629], [3.96, 2.684, -16.409], [0.157, 1.743, -14.871], [2.454, 5.822, -13.604], [8.619, 7.251, -12.966], [6.163, 5.304, -13.048], [6.878, 1.045, -12.516], [4.144, 2.85, -13.177], [0.157, 3.772, -12.881], [4.438, 7.922, -12.256], [1.619, 1.146, -12.295], [6.769, 4.299, -10.237], [2.121, 4.432, -10.412], [-0.042, 6.739, -9.515], [4.371, 2.221, -9.538], [9.001, 2.236, -9.267], [4.452, 6.604, -9.308], [0.003, -0.043, -7.866], [0.022, 4.48, -7.798], [4.455, -0.003, -7.885], [4.45, 4.322, -7.81], [6.702, 8.936, -6.376], [6.702, 4.468, -6.376], [2.234, 0.0, -6.376], [2.234, 4.468, -6.376], [6.702, 6.702, -4.653], [6.702, 2.234, -4.653], [2.234, 6.702, -4.653], [2.234, 2.234, -4.653], [8.936, 6.702, -2.929], [0.0, 2.234, -2.929], [4.468, 6.702, -2.929], [4.468, 2.234, -2.929], [0.0, 0.0, -1.464], [0.0, 4.468, -1.464], [4.468, 0.0, -1.464], [4.468, 4.468, -1.464], [6.702, 8.936, 0.0], [6.702, 4.468, 0.0], [2.234, 0.0, 0.0], [2.234, 4.468, 0.0], [6.702, 6.702, 1.724], [6.702, 2.234, 1.724], [2.234, 6.702, 1.724], [2.234, 2.234, 1.724], [8.936, 6.702, 3.447], [0.0, 2.234, 3.447], [4.468, 6.702, 3.447], [4.468, 2.234, 3.447], [0.0, 0.0, 4.912], [0.0, 4.468, 4.912], [4.468, 0.0, 4.912], [4.468, 4.468, 4.912], [6.702, 8.936, 6.376], [6.702, 4.468, 6.376], [2.234, 0.0, 6.376], [2.234, 4.468, 6.376], [6.706, 6.677, 8.129], [6.672, 2.252, 8.048], [2.232, 6.732, 8.152], [2.216, 2.216, 8.086], [4.474, 6.526, 9.923], [4.472, 2.322, 9.83], [-0.009, 6.563, 9.953], [-0.057, 2.273, 9.855], [5.389, 8.893, 10.709], [7.921, 8.868, 10.782], [4.41, 4.394, 13.128], [6.54, 6.717, 12.9], [2.261, 6.679, 12.515], [6.671, 2.325, 12.564], [2.167, 2.239, 12.276], [4.334, 9.071, 13.288], [8.918, 8.962, 13.612], [2.481, 3.886, 14.71], [-0.051, 4.569, 13.611], [6.089, 2.773, 15.688], [4.007, 6.065, 15.589], [2.556, 0.322, 17.421], [0.796, 6.703, 16.022], [5.725, 8.729, 16.356], [9.211, 2.299, 16.132], [6.882, 5.461, 17.217], [3.474, 3.442, 17.568], [8.331, 8.385, 18.987], [3.376, 6.694, 19.145], [0.602, 4.776, 20.018], [6.748, 2.686, 18.935], [1.325, 1.564, 20.169], [4.637, 0.574, 20.463], [1.334, 7.665, 22.133], [6.723, 6.111, 21.124], [3.98, 4.214, 21.168], [7.966, 1.578, 22.108]]}}, {"contact_face": "(111)", "contact_strains_percent": [1.4, -2.4], "area_angstrom2": 59.9, "formula": "Cd12La23Te30Zn12", "electron_barrier_eV": -0.07, "hole_barrier_eV": 1.55, "interface_energy_J_per_m2": -2.9, "depth_of_the_deepest_atom_whose_bonding_differs_from_the_bulks_angstrom": 3.4, "k_mesh": [4, 4, 1], "largest_force_eV_per_angstrom": 0.087, "relaxation_settled": true, "thickest_mixed_layer_angstrom": 5.4, "contact_atoms": 23, "contact_atoms_over_3.6_angstrom_from_the_semiconductors": 5, "structure_from_the_learned_potential": {"lattice_angstrom": [[4.468, 4.468, 0.0], [-8.936, 4.468, 0.0], [2.211, 1.517, 42.362]], "species": ["Te", "Te", "Te", "La", "La", "Te", "Cd", "Cd", "Te", "La", "Cd", "La", "Te", "Te", "Te", "Zn", "Zn", "Zn", "Te", "Te", "Te", "Cd", "Cd", "Cd", "Te", "Te", "Te", "Zn", "Zn", "Zn", "Te", "Te", "Te", "Cd", "Cd", "Cd", "Te", "Te", "Te", "Zn", "Zn", "Zn", "Te", "Te", "Te", "Cd", "Cd", "Cd", "Te", "Te", "Te", "La", "Zn", "La", "Te", "Te", "Zn", "La", "La", "Te", "Zn", "Te", "La", "La", "La", "La", "La", "La", "La", "La", "La", "La", "La", "La", "La", "La", "La"], "cartesian_positions_angstrom": [[-2.737, 2.662, -15.757], [-7.783, 6.432, -16.123], [-3.035, 6.554, -15.329], [3.388, 4.276, -14.856], [-5.488, 4.528, -14.853], [0.606, 4.767, -13.103], [-5.583, 6.059, -12.109], [-1.109, 2.868, -11.939], [-8.215, 4.767, -12.357], [-2.347, 6.332, -11.948], [-3.833, 3.346, -12.184], [2.369, 4.584, -10.372], [-4.44, 6.666, -9.358], [-0.104, 6.619, -9.414], [0.137, 2.291, -9.224], [-4.473, 4.394, -7.884], [0.081, -0.034, -7.776], [-0.071, 4.476, -7.771], [-6.702, 4.468, -6.376], [2.234, 4.468, -6.376], [-2.234, 4.468, -6.376], [-2.234, 6.702, -4.653], [-6.702, 6.702, -4.653], [-2.234, 2.234, -4.653], [-4.468, 2.234, -2.929], [-4.468, 6.702, -2.929], [-0.0, 2.234, -2.929], [-4.468, 4.468, -1.464], [0.0, 0.0, -1.464], [-0.0, 4.468, -1.464], [-6.702, 4.468, -0.0], [2.234, 4.468, -0.0], [-2.234, 4.468, -0.0], [-2.234, 6.702, 1.724], [-6.702, 6.702, 1.724], [-2.234, 2.234, 1.724], [-4.468, 2.234, 3.447], [-4.468, 6.702, 3.447], [-0.0, 2.234, 3.447], [-4.468, 4.468, 4.912], [0.0, 0.0, 4.912], [-0.0, 4.468, 4.912], [-6.702, 4.468, 6.376], [2.234, 4.468, 6.376], [-2.234, 4.468, 6.376], [-2.425, 6.652, 7.995], [-6.678, 6.765, 8.076], [-2.202, 2.241, 8.131], [0.076, 2.41, 9.905], [-0.144, 6.702, 9.797], [-4.498, 6.331, 9.931], [-7.206, 4.308, 10.94], [-2.888, 3.734, 11.35], [0.078, 4.754, 12.332], [3.345, 4.283, 12.657], [-1.866, 7.255, 13.661], [-2.194, 2.147, 13.338], [-3.704, 4.498, 14.376], [-8.197, 5.061, 15.157], [-0.616, 3.586, 15.318], [1.23, 6.038, 15.57], [-5.054, 6.809, 16.176], [-1.611, 6.309, 16.95], [-2.237, 2.683, 18.225], [-4.18, 8.821, 18.87], [-5.07, 4.647, 18.506], [1.471, 3.611, 17.868], [-3.015, 6.742, 20.817], [-3.882, 3.335, 21.952], [2.882, 5.468, 21.634], [-6.652, 6.32, 21.096], [-0.48, 4.586, 20.357], [-3.892, 8.669, 23.576], [-0.62, 9.765, 24.222], [1.782, 6.417, 25.971], [0.892, 3.203, 23.806], [-1.494, 5.704, 23.869]]}, "structure_relaxed_in_r2scan": {"lattice_angstrom": [[4.468, 4.468, 0.0], [-8.936, 4.468, 0.0], [2.185, 1.444, 42.413]], "species": ["Te", "Te", "Te", "La", "La", "Te", "Cd", "Cd", "Te", "La", "Cd", "La", "Te", "Te", "Te", "Zn", "Zn", "Zn", "Te", "Te", "Te", "Cd", "Cd", "Cd", "Te", "Te", "Te", "Zn", "Zn", "Zn", "Te", "Te", "Te", "Cd", "Cd", "Cd", "Te", "Te", "Te", "Zn", "Zn", "Zn", "Te", "Te", "Te", "Cd", "Cd", "Cd", "Te", "Te", "Te", "La", "Zn", "La", "Te", "Te", "Zn", "La", "La", "Te", "Zn", "Te", "La", "La", "La", "La", "La", "La", "La", "La", "La", "La", "La", "La", "La", "La", "La"], "cartesian_positions_angstrom": [[-2.657, 2.682, -15.627], [-7.699, 6.501, -15.937], [-3.195, 6.526, -15.528], [3.408, 4.359, -14.616], [-5.517, 4.402, -14.745], [0.441, 4.792, -13.091], [-5.578, 6.392, -12.228], [-1.147, 2.552, -12.485], [-7.829, 4.556, -12.306], [-2.287, 6.173, -11.797], [-3.818, 3.319, -12.138], [2.37, 4.638, -10.507], [-4.465, 6.692, -9.34], [-0.041, 6.648, -9.349], [0.103, 2.302, -9.357], [-4.486, 4.45, -7.877], [0.098, 0.047, -7.846], [-0.07, 4.423, -7.807], [-6.702, 4.468, -6.376], [2.234, 4.468, -6.376], [-2.234, 4.468, -6.376], [-2.234, 6.702, -4.653], [-6.702, 6.702, -4.653], [-2.234, 2.234, -4.653], [-4.468, 2.234, -2.929], [-4.468, 6.702, -2.929], [0.0, 2.234, -2.929], [-4.468, 4.468, -1.464], [0.0, 0.0, -1.464], [0.0, 4.468, -1.464], [-6.702, 4.468, 0.0], [2.234, 4.468, 0.0], [-2.234, 4.468, 0.0], [-2.234, 6.702, 1.724], [-6.702, 6.702, 1.724], [-2.234, 2.234, 1.724], [-4.468, 2.234, 3.447], [-4.468, 6.702, 3.447], [0.0, 2.234, 3.447], [-4.468, 4.468, 4.912], [0.0, 0.0, 4.912], [0.0, 4.468, 4.912], [-6.702, 4.468, 6.376], [2.234, 4.468, 6.376], [-2.234, 4.468, 6.376], [-2.375, 6.646, 8.047], [-6.7, 6.773, 8.108], [-2.226, 2.235, 8.152], [0.043, 2.404, 9.9], [-0.104, 6.774, 9.825], [-4.53, 6.295, 9.879], [-7.328, 4.252, 10.976], [-2.742, 3.767, 11.342], [0.085, 4.753, 12.316], [3.326, 4.197, 12.726], [-1.797, 7.24, 13.712], [-2.063, 2.123, 13.356], [-3.618, 4.479, 14.349], [-8.164, 5.067, 15.232], [-0.537, 3.6, 15.319], [1.225, 5.896, 15.506], [-5.069, 6.72, 16.195], [-1.623, 6.256, 17.09], [-2.064, 2.541, 18.063], [-4.086, 8.807, 18.785], [-4.959, 4.684, 18.617], [1.529, 3.681, 17.96], [-3.047, 6.933, 21.017], [-3.802, 3.347, 21.764], [2.855, 5.395, 21.748], [-6.812, 6.407, 21.177], [-0.803, 4.656, 20.645], [-3.634, 8.668, 23.954], [-0.519, 9.933, 24.31], [1.861, 6.364, 26.03], [0.983, 3.109, 24.016], [-1.417, 5.801, 24.134]]}}], "notes_on_the_results": {"notes": ["in cells 1 and 2 the two interfaces together are rich in the semiconductor's anions, as the search could choose among a face's endings and add atoms; a real contact with fewer to draw on could have another barrier", "in cell 2 part of the thin contact has sheared or left its crystal's sites, and the interface energy includes what that gained", "at electron barriers under 0.16 eV the Fermi level is inside r²SCAN's own conduction band, whose electrons may hold the barrier up", "in all of its cells the two crystals have mixed, so the interface isn't abrupt: the barrier there is that of the mixed layer found, and not of the contact's own crystal and face, and the interface energy includes the heat of that reaction, as far as this thin cell and short search let it go", "the search could add or remove atoms at the chemical potentials given, as if from a reservoir, and the interface energy includes what that gained; had the two crystals been their only source, with pure elements left over or the alloy's proportions shifted, the same cells would give −2.47 J/m², or less if those elements reacted in turn", "in cell 1 the thin contact has sheared, changed its structure or lost its order, as most atoms in its middle have left its crystal's sites, and the interface energy includes what that gained", "along (001) this ordered alloy is a stack of pure planes, and the search tried only three of each face's four endings, so which parent compound's layer meets the contact, and a surplus of up to a plane, may come from that limit or from only a slight preference"]}, "run_times": ["structure search with the learned potential PET-MAD, 2 runs (77 to 98 atoms): 410 to 412 s each on 16 vCPUs (AMD EPYC).", "r²SCAN relaxation of a contact's cell in our DFT code, 2 runs (77 to 98 atoms): 398 to 415 s each on 16 vCPUs (AMD EPYC, Intel Xeon).", "r²SCAN single point of a contact's cell in our DFT code (98 atoms): 122 s on 32 vCPUs (Intel Xeon).", "r²SCAN single point of the bulk semiconductor in our DFT code (4 atoms): 4 s on 16 vCPUs (AMD EPYC).", "r²SCAN single points of the bulk references in our DFT code, 2 runs (1 to 4 atoms): 4 to 5 s each on 8 vCPUs (AMD EPYC).", "r²SCAN single points of the bulk references in our DFT code, 3 runs (2 to 3 atoms): 4 to 6 s each on 16 vCPUs (AMD EPYC).", "r²SCAN single point of a contact's cell in our DFT code (77 atoms): 268 s on 16 vCPUs (Intel Xeon)."]}